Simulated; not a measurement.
{"formula": "Ba2YWO6", "space_group": "C2/m", "property": "orbital make-up of the electronic states", "method": {"name": "r²SCAN+U (U = 3 eV on W), with Löwdin's projections of the states", "program": "our DFT code", "known_error": "In our tests on eleven compounds of Cr to Ni, VASP's U, which acts on other orbitals than our DFT code's, gave the d states 1 to 9 points more of the valence edge, in one made the lowest empty state another band's, and moved the d states' centre up by up to 0.4 eV and the anion's p down by up to 0.6 in the five where those were compared, while another choice of orbitals often changes a share by 10 to 60% of itself."}, "notes": ["Our DFT code projects the states on free atoms' orbitals, made orthogonal by Löwdin's method, and our own script averages over energy, so counts and shares are approximate.", "A shell's centre is the mean energy of the middle 80% of its filled states, over all its element's atoms, and its marks are the means around their 10% and 90% points. Its count includes its share of the bonds, so a formally empty shell has one too.", "What a shell has below the lowest energy that is counted, as in the 2s bands of N, O and F, is left out, so its count can be short.", "Energies are from the valence-band top, and states are counted down to −12 eV, or −17 for Ba 5p. A shell may have gaps between its marks, so its centre is a mean and needn't be a level. Weight in a distant band can pull a mark far out, and the centre too.", "The U lowers the filled states of the shell that it acts on and raises the empty ones, so these figures depend on its size.", "The shares of the highest filled and the lowest empty state are means over any states that are degenerate with them. Those within 0.3 eV can differ, since a flatter band nearby can outweigh that state.", "The rest of the states lies in shells that aren't named, such as most elements' outer s, or in no orbital, as between the atoms. Most metals' empty p shells aren't projected on, so their neighbours' counts and shares take in part of that weight.", "The empty d shell of Ba is projected on for the shares, and not for the counts.", "The d shells of Ba and Y are wide enough to take in part of the neighbours' states, so their weight in the filled states can be too high.", "These states are calculated without spin–orbit coupling, which would split Ba 5p and W 5d.", "The remaining notes are on the crystal's structure and ground state.", "The gap in r²SCAN+U may be too narrow, but a U on Mo or W can also open a gap in a crystal that is really a metal.", "The magnetic orders were compared without spin–orbit coupling, which is strong on W, and can change which is lowest.", "r²SCAN+U can choose the wrong magnetic order, or give one to a crystal that really has none.", "A U can give moments to a compound with one d electron that really has none, as it does the metal SrVO₃, and VO₂, whose ions really pair."], "caution": "The crystal's structure or ground state is in some doubt; see the notes after the results.", "values": {"filled_shells": {"Ba 5p": {"electrons_per_atom": 5.9, "centre_eV": -12.98, "lower_mark_eV": -13.2, "upper_mark_eV": -12.2}, "Y 4d": {"electrons_per_atom": 1.3, "centre_eV": -4.55, "lower_mark_eV": -6.4, "upper_mark_eV": -2.8}, "W 5d": {"electrons_per_atom": 3.2, "centre_eV": -5.28, "lower_mark_eV": -6.5, "upper_mark_eV": -0.6}, "O 2p": {"electrons_per_atom": 5.0, "centre_eV": -4.08, "lower_mark_eV": -6.1, "upper_mark_eV": -2.7}}, "shares_within_0.3_eV_of_the_valence_band_top_percent": {"W 5d": 50, "O 2p": 38, "Ba 5d": 5, "Y 4d": 4, "the rest": 3}, "shares_within_0.3_eV_of_the_conduction_band_bottom_percent": {"W 5d": 61, "Y 4d": 20, "O 2p": 10, "Ba 5d": 7, "the rest": 2}, "shares_of_the_highest_filled_state_percent": {"W 5d": 50, "O 2p": 40, "Ba 5d": 6, "the rest": 4}, "shares_of_the_lowest_empty_state_percent": {"W 5d": 61, "Y 4d": 22, "O 2p": 8, "Ba 5d": 7, "the rest": 2}}, "structure": {"cell": {"a": 8.467, "b": 8.5, "c": 5.923, "beta": 135.49}, "sites": [["Ba", "4g", 0, 0.2512, 0], ["Y", "2c", 0, 0, 0.5], ["W", "2d", 0, 0.5, 0.5], ["O", "4h", 0, 0.2623, 0.5], ["O", "4i", 0.2496, 0, 0.04], ["O", "4i", 0.2832, 0, 0.5416]], "relaxed_in": "r²SCAN+U (U = 3 eV on W)", "starting_structure": "a calculated one from the Alexandria database"}, "ground_state": {"method": "r²SCAN+U", "program": "our DFT code", "energy_above_hull_meV_per_atom": 0, "magnetic_order": "antiferromagnetic"}, "notes_on_the_results": {"notes": ["The highest energy at which Ba 5p holds most of the states is −12.72 eV, and the next band begins 5.55 eV above that.", "The remaining notes are on the crystal's structure and ground state.", "The lowest calculated mixture of competing phases rests on the fitted energy of W, with which that metal's compounds are usually off by 0.1 eV for each of its atoms, and seldom by over 0.3. Alloys and other metal-rich compounds of W are left out in r²SCAN+U, and one of them might lower the mixture.", "The electrons with a U may settle in several states, and this is the lowest that a search found in this cell."]}, "run_times": {"this_property": ["Our DFT code, r²SCAN+U single point with density of states, 2 runs (20 atoms, 75 k-points, 700-point k-mesh for the density of states, spin-polarised): 2.8 to 15 min each on 16 vCPUs (AMD EPYC).", "Of these, the runs added for the analysis of the shells (methods run: r²SCAN+U) used 44 vCPU-minutes.", "Of these, the runs added for the analysis of the band edges (methods run: r²SCAN+U) used 4.1 vCPU-hours.", "A calculation may also rest on runs that weren't added for it."]}}